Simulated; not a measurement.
{"title": "Diffusion of Ga through Ti₂AlN, by Al vacancies", "series": ["Ga in conducting nitrides, on a metal's site", "Guests in Ti₂AlN, on the Al site"], "method": "Plane-wave PAW DFT in our DFT code, in a neutral periodic cell of the ideal crystal, of fixed size, at 0 K, with no zero-point energy or spin–orbit coupling. The learned potential PET-OMat-S 1.0 proposed starting structures, and gives none of the values. r²SCAN relaxed them with quicker settings: a 2×2×2 k-mesh, a smearing of 0.2 eV, coarser grids, larger cores for a host's late metals, and plane waves that fade out around 390 eV. r²SCAN's energies are single points at those structures, on a 6×6×5 mesh (interpolated from a coarser one) with that cutoff at 510 eV and a search for lower electronic and magnetic states, and are extrapolated from a smearing of 0.1 eV to none. PBEsol, RPBE and optB86b-vdW gave single points on the coarse mesh, with spin only where r²SCAN has moments and with those structures stretched to each one's own lattice, and take r²SCAN's correction for the mesh.", "search": "The potential found 7 forms and tried 33 paths between them. r²SCAN then made 8 relaxations, screened the saddles that could matter by single points, and made 4 climbing-image elastic bands, from bent starts. No saddle's vibrations were calculated. The search allows one vacancy, within 5.9 Å of the guest, and at most one host atom on a wrong site, so it leaves out clusters of vacancies. This is diffusion through the perfect lattice, while in a real film grain boundaries are often much faster.", "definitions": "The migration barrier is the highest saddle of the lowest path found on which the guest can travel without end, over the defect's lowest form. The pair has to travel as a whole, so the vacancy must also get round the guest, or leave it and come back. A binding energy is positive where the two attract. The activation energies are the highest saddle over the lone guest on its site, with and without the cost of making the vacancy, and hold at low temperature while few guests are paired. But where a vacancy costs less than the binding energy, most guests on these sites are paired in equilibrium, so the one with equilibrium vacancies counts from the pair, and equals the migration barrier. Clusters aren't allowed for. A guest that prefers another sort of site has to pay that difference too. A removed host atom joins its own pure element (hexagonal close-packed Ti; face-centred cubic Al; N₂ gas), so energies for different sites aren't for one equilibrium. A relaxation volume is by how much the defect would swell the crystal at a fixed shape (which the bulk modulus also assumes), and directions are on the conventional cell's three axes.", "known_errors": "Against measurements, the main method's activation energies with equilibrium vacancies, taken at a pure element's chemical potential or midway between the two and not at these records' narrower limits, were 51% off on average (2.25 eV, and at worst 101% too high, for Mo in MoSi₂) for 10 cases in TiC, ZrC, NbC, NiAl, MoSi₂, TiSi₂, CoSi₂ and TiN, and 9 were too high. That misses our mark for the values. The other functionals erred alike. The cell's size and the search's limits explain a part. The rest, which wasn't tested, is probably that real samples are off stoichiometry, and diffuse by clusters of defects or along boundaries. So diffusion in a real film may be many decades faster. The barrier wasn't checked apart from the other terms. In tests, a final mesh 1.6 times as dense moved 9 barriers by 0.01 eV on average (0.4% of their size, and 0.03 eV at most), and 21 vacancies' formation energies by 0.03 eV on average (1.4% of their size, and 0.13 eV at most). Cells of twice the size moved 14 barriers by 0.09 eV on average (3.0% of their size, and 0.39 eV at most), and 12 vacancies' formation energies by 0.07 eV on average (2.3% of their size, and 0.29 eV at most). VASP in our DFT code's place moved 7 barriers by 0.01 eV on average (0.3% of their size, and 0.02 eV at most), and 4 vacancies' formation energies by 0.01 eV on average (0.3% of their size, and 0.02 eV at most). The search can miss a lower path or form. Of 53 routes that a test searched again, twice as hard and with other potentials, 4 ended with a saddle or a resting form over 0.1 eV lower, and 2 with one that much higher, by up to 23% of the barrier. Binding energies are less sure in proportion. The denser mesh moved 7 of them by 0.03 eV on average (9% of their size, and 0.06 eV at most), and the larger cells moved 10 by 0.04 eV (10%, and 0.14 eV at most).", "host": {"name": "Ti₂AlN", "structure": "layered MAX phase", "space_group": "P6_3/mmc (194)", "r²SCAN lattice constants, Å": [2.977, 2.977, 13.621], "r²SCAN bulk modulus, GPa": 167, "supercell": "128 sites, at least 11.91 Å from their images", "formation energy, eV per atom": {"r²SCAN": -1.3, "PBEsol": -1.29, "RPBE": -1.07, "optB86b-vdW": -1.28}, "r²SCAN mean Bader charges, e": {"Ti": 1.36, "Al": -0.84, "N": -1.88}}, "values": {"migration barrier, eV": {"r²SCAN": 0.78, "PBEsol": 0.76, "RPBE": 0.7, "optB86b-vdW": 0.72}, "vacancy's formation energy, eV": {"against pure Al": {"r²SCAN": 3.28, "PBEsol": 3.17, "RPBE": 2.95, "optB86b-vdW": 3.13}}, "activation energy with equilibrium vacancies, eV": {"against pure Al": {"r²SCAN": 3.97, "PBEsol": 3.87, "RPBE": 3.58, "optB86b-vdW": 3.79}}, "binding energy of the lowest pair, eV": {"r²SCAN": 0.08, "PBEsol": 0.06, "RPBE": 0.06, "optB86b-vdW": 0.06}, "activation energy at a fixed concentration of vacancies, eV": {"r²SCAN": 0.7, "PBEsol": 0.7, "RPBE": 0.64, "optB86b-vdW": 0.66}, "r²SCAN binding energy of a pair 5.16 Å apart, eV": 0.01, "the path's highest hop that moves the guest": {"in which": "the guest moves 2.88 Å", "its top over the lowest pair, eV": {"r²SCAN": 0.67, "PBEsol": 0.67, "RPBE": 0.61, "optB86b-vdW": 0.64}}, "directions": "That barrier is for travel within the (0 0 1) plane or any equivalent. No way in all three dimensions was established. A vacancy that goes further than 5.9 Å from the guest wasn't tried, and might open more directions at that barrier.", "agreement": "r²SCAN, PBEsol, RPBE and optB86b-vdW put the migration barrier from 0.70 to 0.78 eV, a spread of 10% of r²SCAN's value."}, "rates": {"about": "Each is log₁₀ of a rate in s⁻¹, as ν exp(−E/kT) with that functional's energy. ν is 4 THz, the frequency in a sine-shaped well of the limiting hop's r²SCAN height, length and mass. That leaves out the entropy and the number of equivalent hops, which can add two or more decades, and an error of 0.1 eV is 0.75 decades at 400 °C.", "one pair's passages over the highest saddle": {"100 °C": {"r²SCAN": 2.1, "PBEsol": 2.3, "RPBE": 3.1, "optB86b-vdW": 2.9}, "400 °C": {"r²SCAN": 6.8, "PBEsol": 6.9, "RPBE": 7.3, "optB86b-vdW": 7.2}, "800 °C": {"r²SCAN": 8.9, "PBEsol": 9.0, "RPBE": 9.3, "optB86b-vdW": 9.2}}}, "the lowest form, in r²SCAN": {"form": "The guest is on a site of Al, 0.05 Å from its centre. Empty site: Al (2.9 Å from the guest).", "guest's nearest atoms' distances, Å": {"Ti": [2.78, 2.79, 2.82, 2.82, 2.84, 2.84], "Al": [2.95, 2.97, 3.01, 3.02, 3.04]}, "guest's Bader charge, e": -1.26, "guest's Bader volume, Å³": 24.0, "guest's moment, μB": 0.01, "relaxation volume, Å³": -0.8, "atoms around the guest (x y z from it, Å)": "Ti -1.46 -0.82 -2.22; Ti -1.46 -0.82 2.23; Ti 1.52 -0.82 -2.23; Ti 1.52 -0.82 2.23; Ti 0.04 1.76 -2.23; Ti 0.04 1.76 2.23; Al -2.95 0.03 0.00; Al 1.50 -2.56 0.00; Al -1.47 2.63 0.00; Al 3.02 0.04 0.00; Al 1.54 2.62 0.00"}, "the highest saddle, in r²SCAN": {"on a hop in which": "an atom of Al moves 2.91 Å", "that atom's nearest atoms' distances, Å": {"Al": [2.55, 2.78], "Ti": [2.63, 2.63, 2.98, 2.98, 3.02, 3.03]}, "guest's nearest atoms' distances, Å": {"Ti": [2.8, 2.8, 2.8, 2.8, 2.83, 2.83], "Al": [2.96, 3.0, 3.02, 3.03, 3.05]}, "guest's moment, μB": 0.0, "relaxation volume, Å³": 1.4, "atoms around the guest (x y z from it, Å)": "Ti -1.47 -0.90 -2.20; Ti -1.48 -0.90 2.20; Ti 0.04 1.70 -2.22; Ti 0.04 1.70 2.22; Ti 1.53 -0.88 -2.22; Ti 1.53 -0.88 2.22; Al -1.48 2.56 0.00; Al 1.53 2.58 0.00; Al -1.24 -2.75 0.00; Al 3.03 0.00 0.00; Al 1.58 -2.61 0.00"}, "path": {"about": "Energies here are r²SCAN's with the quicker settings, over form A, which is the lowest with the final ones. These hops can be repeated without end, and each round advances the guest by 2.58 Å along [1 2 0] on average.", "forms": {"A": {"energy, eV": 0.0, "form": "The guest is on a site of Al, 0.05 Å from its centre. Empty site: Al (2.9 Å from the guest)."}, "B": {"energy, eV": 0.07, "form": "The guest is on a site of Al, 0.01 Å from its centre. Empty site: Al (5.1 Å from the guest)."}}, "hops": [{"from": "A", "to": "B", "in which": "an atom of Al moves 2.91 Å", "top, eV": 0.76}, {"from": "B", "to": "A", "in which": "an atom of Al moves 2.91 Å", "top, eV": 0.76}, {"from": "A", "to": "A", "in which": "an atom of Al moves 2.93 Å", "top, eV": 0.74}, {"from": "A", "to": "A", "in which": "the guest moves 2.88 Å", "top, eV": 0.65}]}, "run_times": ["r²SCAN relaxation of the perfect supercell, in our DFT code (128 atoms): 70 s on 16 vCPUs (AMD EPYC).", "r²SCAN single points at the full cutoff, on the fine mesh with a search for lower electronic states, and on the coarse mesh, in our DFT code, 2 runs (127 to 128 atoms): 373 to 1,413 s each on 32 vCPUs (AMD EPYC).", "single points in PBEsol, RPBE, optB86b-vdW, in our DFT code, 2 runs (127 to 128 atoms): 147 to 1,229 s each on 8 vCPUs (AMD EPYC).", "relaxations of a reference crystal or molecule in each functional, in our DFT code, 10 runs (1 to 8 atoms): 6 to 79 s each on 8 vCPUs (AMD EPYC, Intel Xeon).", "a search for forms and paths with the learned potential PET-OMat-S 1.0, which only proposes structures (127 atoms): 459 s on 8 vCPUs (AMD EPYC).", "a stretch of the search for the lowest path, which is many r²SCAN relaxations and elastic bands, in our DFT code (127 atoms): 75 s on one H100.", "r²SCAN single points at the full cutoff, on the fine mesh with a search for lower electronic states, and on the coarse mesh, in our DFT code, 7 runs (127 to 128 atoms): 35 to 88 s each on one H100.", "single points in PBEsol, RPBE, optB86b-vdW, in our DFT code, 2 runs (127 to 128 atoms): 13 to 102 s each on one H100.", "a search for single sites' forms with the learned potential PET-OMat-S 1.0, which only proposes structures, 2 runs (127 to 128 atoms): 85 to 326 s each on 4 vCPUs (AMD EPYC).", "r²SCAN relaxations of one site, in our DFT code, 2 runs (127 to 128 atoms): 142 to 213 s each on 8 vCPUs (AMD EPYC, Intel Xeon Platinum 8488C)."]}